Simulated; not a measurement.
{"formula": "AgSbSe2", "space_group": "Cm", "property": "Mössbauer parameters", "of": {"nucleus": "121Sb"}, "method": {"name": "r²SCAN+rVV10", "program": "dft", "known_error": "These runs use's own PAW data, which differ from the ground state's."}, "notes": ["The parameters are for atoms at rest. Velocities are for the γ ray of 37.13 keV. The coupling is eQVzz, for the ground level's tabulated quadrupole moment Q of −543 mb (Stone, IAEA, INDC(NDS)-0833, 2021).", "Spin–orbit coupling is left out, which can move the gradients at and beside Sb. In our tests it moved some heavy elements' by next to nothing, and Bi's in Bi₂Se₃ by over half.", "The remaining notes are on the crystal's structure and ground state.", "r²SCAN+rVV10 puts Cu's and Ag's filled d levels too high, so such a compound's gap is typically 0.6 to 1.1 eV too narrow, and can close."], "caution": "The crystal's structure or ground state is in some doubt; see the notes after the results.", "structure": {"cell": {"a": 5.693, "b": 5.677, "c": 6.043, "beta": 90.83}, "sites": [["Ag", "2a", 0, 0, 0], ["Sb", "2a", 0.4993, 0, 0.4916], ["Se", "2a", 0.4933, 0, 0.0736], ["Se", "2a", 0.9808, 0, 0.5526]], "relaxed_in": "r²SCAN+rVV10", "starting_structure": "a calculated one from the Open Quantum Materials Database"}, "values": {"sites": {"Sb": {"isomer_shift_mm_per_s": -4.93, "quadrupole_coupling_mm_per_s": 7.71, "Vzz_1e21_V_per_m2": -17.6, "asymmetry": 0.06, "Vzz_axis": "towards a neighbouring Se"}}}, "ground_state": {"method": "r²SCAN+rVV10", "program": "dft", "energy_above_hull_meV_per_atom": 32, "magnetic_order": "none"}, "notes_on_the_results": {"notes": ["By Löwdin's projections in the DFT code, Sb's valence shell holds 1.83 s and 2.62 p electrons, of which the p orbital along the axis of Vzz holds 0.91 electrons, and the two across it 0.85 each on average. These counts move charge from anions to cations, so they compare only between sites with like neighbours, and to about 0.03 electron. In our tests an imbalance of under 0.2 electron followed the gradient poorly. In a few test crystals an s electron was worth about −19 mm/s of shift, and a p electron +1.", "The isomer shift is against InSb, from the density at the nucleus by a straight line that is fitted to the measured shifts of 16 sites. How well it ranks similar crystals hasn't been tested.", "The remaining notes are on the crystal's structure and ground state.", "The crystal's relaxation began in space group Cc with 8 atoms in the primitive cell, and ended within 0.03 Å of the higher symmetry of space group Cm.", "The crystal lies 32 meV per atom above another structure of this formula, one built by analogy in space group C2/c."]}, "run_times": {"this_property": ["r²SCAN+rVV10 single point with electric field gradients (4 atoms, 10,192 k-points): 50 s on 16 vCPUs (Intel Xeon).", "r²SCAN+rVV10 single point with electric field gradients on a coarser k-mesh as a check (4 atoms, 4,000 k-points): 96 s on 4 vCPUs (Intel Xeon).", "r²SCAN+rVV10 single point (4 atoms, 384 k-points): 23 s on 4 vCPUs (Intel Xeon).", "Together these used 21 vCPU-minutes."]}}